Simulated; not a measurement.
{"formula": "Ca3Cu3(AsO4)4", "space_group": "C2", "property": "spontaneous polarisation and its reversal", "method": {"name": "r²SCAN, by the Berry phase along a path from a relaxed non-polar structure, at 0 K", "program": "The DFT code, with our own scripts for that structure, the path, the branch and the barrier", "known_error": "No measurement tests this route's polarisation, but those of 22 ferroelectric phases were typically 28% from the measured ones in our tests."}, "notes": ["The polarisation by this route is the change from the reference, a non-polar structure halfway to the reversed crystal, on the one branch that the Berry phase follows over 8 points of a path from there to the crystal, which are interpolated and not relaxed. It is the charge that this route carries, and one that moves other atoms, or turns whole molecules, can give another size or the opposite sign.", "The reference was relaxed with its symmetry held, and is given with its own axes, origin and order of sites.", "The reference is the top of the path. Another route could be easier.", "The ideal field comes from the path's steepest slope of the energy against the polarisation, with the whole crystal turning over at once. Real crystals switch at far lower fields, by moving the walls between domains, if they don't break down first.", "References were sought only in the crystal's primitive cell. An antipolar order that needs a larger cell wasn't tried, and could lie far lower, even below the crystal.", "The remaining notes are on the crystal's structure and ground state.", "r²SCAN can choose the wrong magnetic order, or give one to a crystal that really has none."], "caution": "Some of these results are doubtful; see the notes after them.", "values": {"spontaneous_polarisation_μC_per_cm2": null, "switching_barrier_upper_bound_meV_per_atom": 148, "polar_well_depth_upper_bound_meV_per_atom": 148, "ideal_switching_field_upper_bound_MV_per_cm": 55.2, "polarisation_by_this_route_μC_per_cm2": 50.2, "its_components_along_the_axes_μC_per_cm2": {"b": -50.2}, "quanta_between_branches_μC_per_cm2": {"b": 23.2}, "shifts_along_the_polarisation_Å": {"Ca1": 0.39, "Ca2": 0.41, "Cu1": 0.38, "Cu2": 0.29, "As1": 0.3, "As2": 0.35, "O1": 0.15, "O2": 0.52, "O3": -0.43, "O4": 0.54, "O5": -0.2, "O6": -0.49, "O7": -0.12, "O8": 0.04}, "reference_band_gap_eV": 0.94, "reference_energy_above_the_crystal_meV_per_atom": 148, "reference_structure": {"space_group": "C2/m", "cell": {"a": 17.078, "b": 4.918, "c": 9.185, "beta": 116.26}, "sites": [["Ca", "2a", 0, 0, 0], ["Ca", "4i", 0.2721, 0, 0.2863], ["Cu", "2d", 0, 0.5, 0.5], ["Cu", "4i", 0.122, 0, 0.797], ["As", "4i", 0.0935, 0, 0.4302], ["As", "4i", 0.3434, 0, 0.9557], ["O", "4i", 0.0014, 0, 0.2537], ["O", "4i", 0.1506, 0, 0.0264], ["O", "4i", 0.1818, 0, 0.4016], ["O", "4i", 0.2399, 0, 0.8052], ["O", "4i", 0.3604, 0, 0.1467], ["O", "4i", 0.4193, 0, 0.8933], ["O", "8j", 0.0948, 0.2536, 0.5571]]}}, "structure": {"cell": {"a": 16.884, "b": 5.082, "c": 9.185, "beta": 116.95}, "sites": [["Ca", "2a", 0, 0, 0], ["Ca", "4c", 0.2301, 0.4949, 0.7063], ["Cu", "2b", 0, 0.5007, 0.5], ["Cu", "4c", 0.1195, 0.0185, 0.7929], ["As", "4c", 0.0955, 0.0175, 0.4335], ["As", "4c", 0.1582, 0.5065, 0.0367], ["O", "4c", 0.0032, 0.0464, 0.2528], ["O", "4c", 0.0889, 0.2273, 0.5765], ["O", "4c", 0.0967, 0.6616, 0.1079], ["O", "4c", 0.0983, 0.717, 0.5155], ["O", "4c", 0.1441, 0.6157, 0.8521], ["O", "4c", 0.1454, 0.1733, 0.0325], ["O", "4c", 0.1864, 0.1004, 0.4209], ["O", "4c", 0.2356, 0.0683, 0.8153]], "relaxed_in": "r²SCAN", "starting_structure": "a calculated one from the Open Quantum Materials Database"}, "ground_state": {"method": "r²SCAN", "program": "dft", "energy_above_hull_meV_per_atom": 29, "magnetic_order": "ferrimagnetic", "kind_of_order_is_decided_in_this_method": false}, "notes_on_the_results": {"notes": ["The polarisation is given as this route's and not as the crystal's, since the route breaks covalent bonds of As and O, and so doesn't show that a field could reverse the crystal.", "The shifts of the crystal's sites run from the reference to the crystal, and are measured from the mean of the O atoms. The largest shift in any direction is 0.68 Å, of O.", "The path has a gap at every point that was calculated.", "The search went on to far references, which take a large shear, or a shift of over 1.2 Å for some atom or 0.56 Å as a root mean square, but any that DFT was given couldn't be relaxed, or changed too far as it relaxed.", "The remaining notes are on the crystal's structure and ground state.", "Another structure of this formula, a measured one (COD 2002708) in space group P2_1/c, lies 22 meV per atom below the crystal.", "The magnetic order is undecided, since the lowest states are too close to rank with confidence.", "The gap depends on the order: in r²SCAN and on the same k-points, another state, with opposed spins and no net moment, has a gap that is 0.12 eV wider.", "Without a U, the gap in r²SCAN of a compound with moments on an open d shell can be several times too narrow."]}, "run_times": {"this_property": ["r²SCAN relaxation, 4 runs (26 atoms, spin-polarised): from 15 s (30 k-points, 2 steps) to 5.0 min (36 k-points, 41 steps) on 16 vCPUs, summing to 6.1 min.", "r²SCAN single point, 2 runs (26 atoms, 120 k-points, spin-polarised): 18 to 87 s each on 16 vCPUs.", "r²SCAN single point with band energies, 2 runs (26 atoms, 120 k-points, spin-polarised): 51 s (bands at 10 k-points) and 2.2 min (bands at 115 k-points) on 16 vCPUs (Intel Xeon).", "r²SCAN single point with Berry-phase polarisation, 8 runs (26 atoms, 75 k-points, spin-polarised): 13 to 54 s each on 16 vCPUs, summing to 4.2 min.", "Together these used 4.0 vCPU-hours."]}}